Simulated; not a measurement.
{"material": "amorphous Ge₁₈Se₂₉Te₂₇S₂₆", "nominal_atomic_percent": {"Ge": 18.0, "S": 26.0, "Se": 29.0, "Te": 27.0}, "how_its_cells_were_made": "A learned potential (a NEP) cooled 6 melts of about 100 atoms (starting temperature 1200 K) at 0.7 K/ps, under 0.3 GPa, and another, PET-MAD, annealed them. VASP, in r²SCAN+rVV10 without spin, then relaxed each glass's atoms and volume at 0 K. The melts were cooled under a load, which was chosen to bring six trial glasses near their measured densities. So fast a quench leaves more disorder than a real glass has, and the composition may really crystallise or unmix.", "cells": 6, "density": {"method": "The volume that VASP's r²SCAN+rVV10 gave after the learned potential's quench.", "known_error": "It was about 4% under the measured density in 32 chalcogenide glasses and films.", "g_per_cm3": 4.2}, "thermal_conductivity": {"method": "Calculated by the harmonic theory of Allen and Feldman, in r²SCAN+rVV10 without spin, by our plane-wave PAW DFT code. That relaxed each cell's atoms again at its volume, to 0.003 eV/Å, and found its force constants by perturbation theory, at 300 eV and Γ. They were interpolated to 4×4×4 wavevectors, with the long-ranged forces of the Born charges. Those forces are left out in cells 1, 4 and 5, where the filled and empty levels at that k-point, which may be a defect's, lie within 0.5 eV, and the levels there are smeared by 0.05 eV. A mode's diffusivity sums its couplings to the others by the heat flux, and we gave that sum's delta function a Gaussian's standard deviation of 0.4 to 0.42 meV, which is four spacings of the lower half of the modes. The modes have Bose–Einstein statistics, and the structure is frozen at every temperature. Anharmonicity, the long free paths of sound waves, any electrons' heat and a film's interfaces are left out.", "known_error": "It usually reads low, and it failed its check on changes. For about 35 chalcogenide glasses and films at room temperature, it gave a median of about 0.75 of the measured value, and 0.6 to 1.15 for eight in ten. Most bulk selenides read about 0.7, as did Ge₂Sb₂Te₅, the best-measured film, while one laboratory's films and two Te-rich glasses mostly read high. It followed the changes among bulk Ge–Ga–Se glasses, but among like tellurides it did worse than assuming none. Other temperatures are unchecked, and many such glasses soften or crystallise below 600 K.", "numerical_tests": "In tests on about ten chalcogenide cells, another k-point moved the value at 300 K by up to 4%, and the recommended 500 eV by about 1% at most. Leaving out the Born charges' forces lowered it by 2 to 6%. VASP's force constants, with our own sum, gave 7% more in one cell. Twice the atoms moved GeSe₂'s by −1 ± 3%.", "cautions": ["Some of these results are doubtful; see the notes after them."], "at_300_k_w_per_m_k": 0.136, "its_standard_error_over_the_cells": 0.005, "by_cell_at_300_k_w_per_m_k": {"1": 0.12, "2": 0.129, "3": 0.13, "4": 0.149, "5": 0.151, "6": 0.133}, "thermal_diffusivity_at_300_k_mm2_per_s": 0.109, "by_temperature_w_per_m_k": {"100 K": 0.124, "150 K": 0.13, "200 K": 0.133, "250 K": 0.135, "300 K": 0.136, "400 K": 0.137, "500 K": 0.137, "600 K": 0.137}, "notes_on_the_results": {"cautions": ["In cells 1 and 5, some interpolated modes away from Γ are imaginary, and are left out.", "Cell 5: It had an imaginary mode of 7.9 cm⁻¹ at Γ, and was pushed along that and relaxed again."]}}, "minimum_thermal_conductivity": {"method": "Cahill and Pohl's formula, for comparison, with the speeds of sound from Voigt's averages of VASP's r²SCAN+rVV10 elastic constants. For those a learned potential proposed how the ions follow a strain.", "known_error": "It reads high. For about 35 chalcogenides, the value at 300 K was a median 1.3 times the measured one, and 1.1 to 2.1 for eight in ten. Such cells' Young's moduli average about 14% under the measured ones, so the speeds are probably a little low.", "longitudinal_and_transverse_speeds_km_per_s": [2.2, 1.2], "at_300_k_w_per_m_k": 0.26, "at_high_temperature_w_per_m_k": 0.26}, "thermodynamics": {"method": "Our harmonic sums over the same r²SCAN+rVV10 modes of our DFT code, at constant volume.", "known_error": "They weren't checked against measurements. They leave out anharmonicity, expansion, the glass transition and the configurational entropy.", "heat_capacity_j_per_g_k": {"100 K": 0.21, "150 K": 0.252, "200 K": 0.274, "250 K": 0.287, "300 K": 0.295, "400 K": 0.304, "500 K": 0.308, "600 K": 0.311}, "vibrational_entropy_at_300_k_j_per_k_and_mole_of_atoms": 40.5, "zero_point_energy_mev_per_atom": 29.6}, "vibrations": {"method": "Our sums over the same harmonic r²SCAN+rVV10 modes and Allen–Feldman diffusivities of our DFT code, with the cells pooled. A participation ratio is 1 where all atoms share a mode's energy equally.", "known_error": "They weren't checked against measurements. In four cells of various glasses, VASP's wavenumbers agreed within about 5 cm⁻¹ (root mean square). So small a cell describes the lowest band poorly, and overstates a localised mode's participation ratio.", "columns": ["per cent of the modes", "their mean diffusivity in mm²/s", "per cent of the conductivity at 300 K", "their mean participation ratio at Γ", "per cent of the infrared intensity at Γ, by the Born charges of cells 2, 3 and 6"], "by_wavenumber_per_cm": {"0 to 50": [17.8, 0.283, 49.3, 0.36, 2.0], "50 to 100": [24.1, 0.146, 34.2, 0.38, 4.7], "100 to 150": [15.3, 0.067, 9.8, 0.26, 8.1], "150 to 200": [10.9, 0.031, 3.2, 0.13, 8.4], "200 to 250": [8.7, 0.008, 0.6, 0.07, 8.2], "250 to 300": [6.9, 0.015, 0.9, 0.08, 15.7], "300 to 350": [5.4, 0.013, 0.6, 0.06, 18.6], "350 to 400": [8.2, 0.022, 1.3, 0.08, 28.5], "400 to 450": [2.5, 0.009, 0.2, 0.06, 5.6], "450 to 500": [0.3, 0.0, 0.0, 0.02, 0.1]}}, "dielectric_response": {"method": "Perturbation theory in r²SCAN+rVV10 by our DFT code, on one shifted k-point, with the ions' part from the harmonic modes at Γ. One soft mode can dominate that part in a cell, so these are medians over cells 2, 3 and 6.", "known_error": "These weren't checked against measurements, and defect levels in a quenched cell's gap can inflate them. In 99 chalcogenide cells the electronic constant was a median 6% above that of a method in VASP, and the static one 9%. In cell 6, the program warned that the k-points may be too few for this response.", "electronic_dielectric_constant": 7.85, "static_dielectric_constant": 11.8, "mean_born_charges_e": {"Ge": 2.66, "S": -1.45, "Se": -0.87, "Te": 0.57}}, "run_times": ["r²SCAN+rVV10 relaxation, perturbation theory and Allen–Feldman sums in our DFT code, 3 runs (100 atoms): 790 to 1,655 s each on 16 vCPUs (AMD EPYC).", "r²SCAN+rVV10 relaxation, perturbation theory with a field and Allen–Feldman sums in our DFT code, 3 runs (100 atoms): 893 to 1,117 s each on 16 vCPUs (AMD EPYC)."]}